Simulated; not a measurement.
{"formula": "Ti3CoZn", "space_group": "P2_1/m", "property": "altermagnetism and spin splitting", "method": {"name": "r²SCAN", "program": "dft", "known_error": "Its classing of a given order agreed with a second analysis for all 137 antiferromagnets in our tests, so it is as sure as the calculated order and structure."}, "notes": ["The remaining notes are on the crystal's structure and ground state.", "r²SCAN puts the magnetic metals Cr, Fe and Co too low in energy beside many of their compounds, so one that has been made can seem unstable, most of all where that element is among its competing phases.", "r²SCAN can give a metal moments that are too large, or that the real one lacks, and can choose the wrong order."], "values": {"is_altermagnet": false, "largest_spin_moment_within_a_sphere_μB": 0.64}, "structure": {"cell": {"a": 6.526, "b": 3.005, "c": 7.949, "beta": 101.27}, "sites": [["Ti", "2e", 0.1349, 0.25, 0.1323], ["Ti", "2e", 0.6709, 0.25, 0.0894], ["Ti", "2e", 0.8002, 0.25, 0.4953], ["Co", "2e", 0.1081, 0.25, 0.7202], ["Zn", "2e", 0.5239, 0.25, 0.7085]], "relaxed_in": "r²SCAN", "starting_structure": "a calculated one from the Alexandria database"}, "ground_state": {"method": "r²SCAN", "program": "dft", "energy_above_hull_meV_per_atom": 134, "magnetic_order": "antiferromagnetic"}, "notes_on_the_results": {"notes": ["In the calculated order, spins are parallel out to 3.01 Å, and opposed in all of the Co–Co pairs at 3.82 Å and in none at 5.15 Å. The real crystal's pattern can be another.", "It isn't an altermagnet, since a translation takes one spin's atoms to the other's, which makes the two spins' bands the same at every k-point. None of the orders that were searched is one."]}}